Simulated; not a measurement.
{"formula": "La2InO2", "space_group": "I4/mmm", "property": "relaxed structure and formation energy", "method": {"name": "r²SCAN", "program": "our DFT code", "known_error": "On oxides and halides in our tests, it missed measured formation enthalpies by 0.07 eV per atom and volumes by 1% on average. Its competing phases and elements may have used any of our builds. Put on one zero, their energies agreed within 0.13 meV per atom in nine of ten, but about one magnetic run in fifty ended in another state."}, "notes": ["A learned potential took the relaxation's first steps, and DFT finished it. No distortion of lower symmetry was looked for, except any that an order of spins or orbitals brings, so the crystal may be unstable against one.", "The hull is built from a list of measured and predicted phases of these elements, in the same method. Most of those were relaxed by a learned potential and then loosely by DFT, which in a few left the potential's cell as it was.", "The formation energy is relative to double hcp La, tetragonal In and O₂ molecules.", "Our list of phases has no other structure of this formula, so none was compared.", "Its gap is called direct or indirect in the zone of the magnetic cell, which is twice as large as the crystal's primitive cell and folds its bands.", "r²SCAN can choose the wrong magnetic order, or give one to a crystal that really has none."], "caution": "Some of these results are doubtful; see the notes after them.", "values": {"formation_energy_eV_per_atom": -2.662, "energy_above_hull_meV_per_atom": 20, "cohesive_energy_eV_per_atom": 5.85, "band_gap_eV": 0.19, "gap_is_direct": false, "least_direct_gap_eV": 0.37, "density_g_per_cm3": 5.93, "volume_Å3_per_atom": 23.78, "magnetic_order": "antiferromagnetic", "kind_of_order_is_decided_in_this_method": true, "net_moment_μB_per_formula_unit": 0.0, "dimensions_of_bonding": 3, "is_polar": false, "nearest_neighbours_Å": {"La–O": 2.38, "La–In": 3.72}, "neighbours": {"La": "4 O at 2.38 Å, 4 In at 3.72 Å and 4 La at 3.77 Å", "In": "8 La at 3.72 Å", "O": "4 La at 2.38 Å"}, "lowest_mixture_of_other_formulas": [{"formula": "La2O3", "space_group": "P-3m1", "share_of_atoms": 0.667, "formation_energy_eV_per_atom": -3.683, "structure_is_from": "the Materials Project"}, {"formula": "La3In5", "space_group": "Cmcm", "share_of_atoms": 0.267, "formation_energy_eV_per_atom": -0.686, "structure_is_by_analogy": true}, {"formula": "LaIn", "space_group": "I4/mmm", "share_of_atoms": 0.067, "formation_energy_eV_per_atom": -0.66, "structure_is_from": "our own calculations"}], "energy_above_that_mixture_meV_per_atom": 20}, "structure": {"cell": {"a": 4.119, "c": 14.016}, "sites": [["La", "4e", 0, 0, 0.3352], ["In", "2a", 0, 0, 0], ["O", "4d", 0, 0.5, 0.25]], "relaxed_in": "r²SCAN", "before_relaxation": {"source": "a calculated one from the Alexandria database", "space_group": "I4/mmm", "cell": {"a": 4.115, "c": 14.181}, "sites": [["La", "4e", 0, 0, 0.3345], ["In", "2a", 0, 0, 0], ["O", "4d", 0, 0.5, 0.25]]}}, "repeats": [{"of": "relaxation and ground state", "report": ["VASP relaxed La₂InO₂ again in r²SCAN, from our DFT code's structure but with its own starting spins, with VASP's own PAW files and energies of the elements. Our DFT code's values are in brackets.", "It has space group I4/mmm, with a = 4.113 Å (4.119 Å), c = 14.021 Å (14.016 Å), and no atom shifted by more than 0.001 Å within the cell.", "Formation energy: −2.679 eV per atom (−2.662).", "Volume: 23.71 Å³ per atom (23.78).", "Gap: 0.10 eV (0.19).", "Net moment: 0.00 μB per formula unit (0.00).", "Largest site moment: 0.58 μB (0.65).", "Magnetism: antiferromagnetic, with no net moment. Spins are opposed in all of the In–In pairs at 4.11 Å and in none at 5.82 Å. The spins form alternating (110) layers, 2.9 Å apart. The moments within atomic spheres, whose radii are about 0.4 of each atom's shortest bond and so grow with it, are In ±0.58 μB.", "This is the lowest state found from five collinear starts. On the structure relaxed from parallel spins, rougher runs with fewer k-points give the states these energies in meV per In, by the share of In–In pairs that are opposed: this order (all at 4.10 Å and half at 7.62 Å), −43; half at 4.10 Å and half at 7.62 Å (0.5 μB on In), −10.7; none at 4.10 Å and all at 7.62 Å (0.4 μB on In), −1.1; parallel (0.4 μB on In), 0. With each relaxed and with the full k-points, this state lies 56 meV per In below parallel spins. The list leaves out the state without moments, which lies at +189."], "run_times": {"this_calculation": ["The learned potential PET-OMat, finite-difference Hessian to precondition DFT's relaxation, 3 runs: from 7 s (10 atoms) to 10 s (5 atoms) on 4 vCPUs (AMD EPYC), summing to 25 s."]}}], "notes_on_the_results": {"notes": ["Through its 4 O, La shares edges with 4 La, and corners with 4 La (La–O–La 120°). That count leaves out In.", "The relaxed crystal is itself among the listed phases, one from Alexandria.", "In r²SCAN, a gap as narrow as this crystal's is often half the real one, or less."]}, "run_times": {"relaxation_and_ground_state": ["The learned potential PET-MAD, first guess at the structure, which DFT may not use (5 atoms): 14 s on 4 vCPUs (AMD EPYC).", "Our DFT code, r²SCAN single point, 7 runs: from 4 s (5 atoms, 72 k-points, spin-polarised) to 31 s (10 atoms, 160 k-points, spin-polarised) on 4 vCPUs, summing to 87 s.", "Our DFT code, r²SCAN single point (10 atoms, 144 k-points, spin-polarised, light settings): 5 s on 16 vCPUs (AMD EPYC).", "Our DFT code, r²SCAN relaxation (5 atoms, 400 k-points, spin-polarised, 6 steps): 8 s on 16 vCPUs (AMD EPYC).", "Our DFT code, r²SCAN relaxation (10 atoms, 72 k-points, spin-polarised, 4 steps): 31 s on 4 vCPUs (Intel Xeon).", "Our DFT code, r²SCAN single point with band energies, 3 runs (10 atoms, 160 k-points, spin-polarised): from 19 s (bands at 42 k-points) to 66 s (bands at 115 k-points) on 4 vCPUs, summing to 1.8 min.", "Together these used 20 vCPU-minutes."]}}